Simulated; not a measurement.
{"material": "amorphous SiO₂/largely crystalline HfO₂ with an oxide layer of 75% Ti and 25% Ge", "family": "dipole layers between amorphous silica and largely crystalline hafnia", "design": {"dopant": "Ti", "codopant": "Ge", "share": 25}, "added_cations_1e14_per_cm2": {"Ge": 1.81, "Ti": 5.44}, "method": "Learned potentials made this structure. NEP89 quenched the two films, and PET-MAD relaxed them, and then, with every mass set to 25 u, melted the middle of the stack at 5000 K, held it at 3200 K for 4.5 ps, cooled it to 1400 K in 9 ps and then to 100 K, and relaxed it. r²SCAN at 500 eV (PAW, Γ point, dipole correction) then relaxed it for up to 12 steps, towards 0.12 eV/Å. Atoms tagged 0 stayed where the potentials put them, and those tagged 2 moved as one body. The undoped stacks' and crystalline oxides' values were calculated beforehand in the DFT code, with the same PAW files. A threshold shift is the vacuum step of a blank, which is the same stack with a layer of HfO₂, less this stack's.", "check_against_measurements": "This method missed its check: for six elements, differences between mean shifts were 0.32 V off, where 0.25 was allowed and predicting no change gives 0.44. That supports a large change's direction, and not its size. The other quantities are unchecked. No measured shift was compared for Ge. Measured with Ti alone, in other stacks: about +0.25 V for 1 nm of its oxide (Maeng et al., Applied Physics Letters 96, 082905, 2010).", "limits": "There is no silicon channel, gate metal or fixed charge, and the layer was put at the interface by hand. The potentials have no explicit long-range electrostatics. PET-MAD's energies favour large dipoles more than r²SCAN's do, so it probably exaggerates differences between layers. The slab's free faces can set its gap. The melt's height is fixed by an assumed volume for each oxide, which the added thickness mostly repeats.", "note": "This is one small glass. Its step scatters from glass to glass by 0.6 to 1.2 V, depending on the layer, so only the mean of many is a prediction. A state's shares are as the DFT code divides it among the atoms, and another division would give other shares.", "zero_of_the_shifts": "The blank only adds HfO₂ to HfO₂, which should shift nothing, yet its vacuum step lies 0.26 ± 0.05 V from that of the stack with no layer, for an unknown cause. So the zero of these shifts is unsure by about that much, and those from the blank were mostly more negative than the measured ones. This layer's mean shift is negative from the blank and positive from the stack with no layer, so the calculation doesn't show which way it moves a threshold.", "threshold_shift_of_all_cells_V": {"mean": -0.078, "standard_error": 0.054, "cells": 124, "mean_from_the_stack_with_no_layer": 0.187}, "r2SCAN": {"vacuum_step_hafnia_less_silica_eV": -1.585, "slab_gap_eV": 2.449, "highest_filled_state_shares": {"O": 0.94, "Si": 0.0, "Hf": 0.06, "Ti": 0.0, "Ge": 0.0}, "lowest_empty_state_shares": {"O": 0.17, "Si": 0.0, "Hf": 0.01, "Ti": 0.79, "Ge": 0.02}, "threshold_shift_V": 0.17, "largest_force_left_eV_per_angstrom": 0.193, "dopants": {"Ge": {"effective_coordination_number": 4.42, "oxygen_bond_angstrom": 1.789, "share_of_its_oxygens_on_Si": 0.33, "share_of_its_oxygens_on_Hf": 0.44}, "Ti": {"effective_coordination_number": 4.36, "oxygen_bond_angstrom": 1.857, "share_of_its_oxygens_on_Si": 0.39, "share_of_its_oxygens_on_Hf": 0.43}}, "Si_O_Si_bridges": 39, "oxygens_on_one_Si": 18, "O_O_bonds": 0}, "structure_from_the_learned_potentials": {"cell_angstrom": [10.5, 10.5, 29.0], "elements": "O O O O O Si Si O Si Si Si O Si Si O O O Si O Si Si O O Si Si Si O O O O O Si O O O O O O O O Si O O O Si O O O O O O O O Si O O O Si Si O Si Si Si O Si O Si O O O O O Hf O O O Hf O Hf O O O O O O O Hf O O O Hf Hf O O O O Hf O O O O O O Hf Hf O Hf O Hf O O Hf O O Hf Hf O O Hf O Hf O Hf O Hf O Hf O O Hf O Hf O O Hf O O O O O O O Hf Hf O Ti O O O O Ti O O Ti Ti O Ti O O O O Ti O O Ge O Ge O", "tags": "101011000000111100101101001100010011001110100001010111001011010010110110211222221212112212212221212111111112222111222112211211122212121221211211111111111111111111111111", "positions_angstrom": [[9.839, 7.532, 10.457], [6.463, 9.793, 5.247], [8.261, 6.155, 12.11], [7.145, 3.904, 5.628], [4.124, 4.09, 14.201], [9.328, 0.835, 9.006], [5.062, 9.721, 6.085], [4.737, 3.018, 6.171], [2.286, 0.317, 6.165], [1.471, 7.931, 7.434], [6.609, 5.971, 8.52], [3.157, 4.156, 7.901], [7.146, 4.455, 16.88], [9.598, 6.127, 11.216], [1.318, 8.206, 9.013], [5.967, 4.199, 17.995], [5.326, 6.929, 8.146], [5.747, 4.28, 6.363], [8.812, 1.865, 16.254], [3.699, 2.698, 7.361], [0.364, 8.763, 10.185], [4.719, 2.098, 11.279], [3.79, 0.089, 5.529], [4.623, 5.517, 13.607], [8.681, 3.822, 6.196], [6.807, 9.943, 8.514], [9.99, 10.077, 9.784], [6.207, 10.385, 12.033], [4.597, 8.189, 5.975], [6.177, 4.528, 7.914], [0.676, 4.201, 8.54], [3.707, 1.859, 10.023], [8.748, 3.639, 7.816], [8.982, 10.395, 5.308], [0.348, 5.98, 12.237], [6.695, 5.813, 10.104], [1.889, 9.407, 6.876], [8.011, 6.479, 7.8], [9.726, 2.238, 9.745], [7.687, 0.761, 8.962], [2.155, 4.261, 9.167], [4.516, 2.015, 8.58], [3.562, 10.434, 12.749], [9.978, 0.842, 7.524], [9.97, 1.032, 5.908], [5.452, 10.163, 7.624], [8.366, 7.775, 5.485], [2.519, 2.963, 10.078], [2.732, 6.909, 7.182], [1.362, 9.17, 11.426], [0.962, 0.732, 5.301], [2.137, 7.632, 15.169], [2.861, 0.494, 10.334], [0.598, 7.899, 15.604], [9.45, 2.54, 5.549], [2.49, 1.681, 7.038], [6.103, 7.699, 11.842], [7.912, 9.303, 5.826], [6.873, 9.067, 11.449], [6.69, 9.055, 9.835], [9.066, 6.73, 6.54], [6.713, 6.218, 11.665], [4.341, 6.862, 6.836], [4.889, 5.607, 5.931], [2.229, 0.002, 11.778], [9.337, 5.275, 5.858], [9.731, 3.735, 9.097], [1.198, 0.976, 12.602], [0.046, 7.358, 6.87], [2.263, 5.44, 10.262], [9.408, 4.842, 10.232], [7.828, 9.237, 7.46], [9.564, 9.401, 22.213], [5.226, 8.693, 16.065], [3.68, 1.182, 15.171], [0.176, 0.651, 21.933], [6.895, 7.651, 23.304], [5.744, 2.401, 23.743], [4.304, 2.399, 22.224], [2.936, 9.393, 23.686], [9.24, 9.44, 20.171], [0.491, 5.902, 23.749], [3.478, 5.493, 17.244], [5.744, 5.904, 23.743], [8.008, 0.283, 14.58], [9.42, 2.328, 19.79], [6.896, 4.152, 23.309], [2.934, 5.896, 23.697], [4.104, 9.47, 20.046], [0.177, 4.149, 21.937], [9.561, 2.401, 22.216], [2.807, 7.684, 19.668], [2.898, 0.65, 21.738], [5.424, 4.149, 21.927], [2.935, 2.392, 23.702], [1.096, 1.983, 15.536], [9.562, 5.901, 22.212], [3.761, 2.498, 19.846], [0.492, 2.398, 23.753], [1.584, 9.482, 19.723], [6.826, 2.342, 19.848], [3.663, 8.12, 17.954], [6.459, 7.756, 17.956], [4.82, 2.777, 15.368], [10.258, 5.808, 18.119], [9.254, 0.252, 18.041], [0.001, 9.049, 18.582], [5.425, 7.647, 21.918], [4.307, 5.897, 22.223], [2.901, 7.637, 21.737], [8.183, 2.405, 23.681], [7.635, 7.612, 19.65], [1.579, 3.681, 13.004], [3.822, 5.882, 19.974], [1.644, 7.646, 23.322], [1.642, 4.146, 23.329], [8.152, 4.151, 21.724], [9.105, 7.591, 18.32], [3.696, 7.154, 16.194], [8.151, 0.655, 21.724], [6.892, 0.652, 23.307], [9.295, 5.622, 19.998], [2.839, 0.668, 19.602], [8.183, 9.402, 23.674], [4.052, 4.299, 18.702], [1.38, 1.325, 18.253], [7.841, 0.669, 19.662], [2.899, 4.139, 21.745], [0.493, 9.399, 23.75], [4.308, 9.398, 22.215], [6.681, 0.439, 17.501], [1.644, 0.647, 23.325], [10.252, 8.388, 14.289], [0.18, 7.652, 21.928], [7.642, 4.194, 19.759], [5.744, 9.401, 23.736], [8.184, 5.905, 23.676], [1.089, 7.1, 18.877], [8.154, 7.649, 21.721], [0.684, 4.047, 18.019], [8.512, 4.166, 17.775], [5.422, 0.651, 21.922], [10.193, 2.391, 17.931], [5.292, 9.427, 18.145], [8.227, 8.941, 16.132], [2.614, 1.402, 16.606], [9.339, 2.638, 13.647], [8.348, 9.14, 12.134], [3.586, 2.901, 17.023], [6.678, 9.504, 19.738], [1.951, 5.228, 12.07], [5.045, 6.43, 14.868], [5.839, 5.221, 12.579], [6.773, 7.654, 15.969], [7.93, 2.103, 14.54], [0.024, 6.536, 16.275], [0.725, 2.297, 13.744], [7.354, 7.711, 14.206], [6.686, 5.88, 19.966], [3.323, 6.106, 12.836], [6.822, 3.373, 15.672], [8.574, 8.945, 13.967], [7.307, 5.895, 16.273], [3.71, 0.317, 17.796], [5.0, 0.946, 12.575], [0.632, 9.132, 16.684], [8.159, 0.153, 16.569], [5.923, 1.853, 13.817]]}, "structure_after_r2SCAN": {"cell_angstrom": [10.5, 10.5, 29.0], "elements": "O O O O O Si Si O Si Si Si O Si Si O O O Si O Si Si O O Si Si Si O O O O O Si O O O O O O O O Si O O O Si O O O O O O O O Si O O O Si Si O Si Si Si O Si O Si O O O O O Hf O O O Hf O Hf O O O O O O O Hf O O O Hf Hf O O O O Hf O O O O O O Hf Hf O Hf O Hf O O Hf O O Hf Hf O O Hf O Hf O Hf O Hf O Hf O O Hf O Hf O O Hf O O O O O O O Hf Hf O Ti O O O O Ti O O Ti Ti O Ti O O O O Ti O O Ge O Ge O", "tags": "101011000000111100101101001100010011001110100001010111001011010010110110211222221212112212212221212111111112222111222112211211122212121221211211111111111111111111111111", "positions_angstrom": [[9.77, 7.532, 10.447], [6.463, 9.793, 5.247], [8.191, 6.164, 12.098], [7.145, 3.904, 5.628], [4.154, 3.9, 14.257], [9.333, 0.832, 9.013], [5.062, 9.721, 6.085], [4.737, 3.018, 6.171], [2.286, 0.317, 6.165], [1.471, 7.931, 7.434], [6.609, 5.971, 8.52], [3.157, 4.156, 7.901], [6.976, 4.37, 16.564], [9.54, 6.128, 11.216], [1.292, 8.172, 9.01], [5.566, 3.85, 17.212], [5.326, 6.929, 8.146], [5.747, 4.28, 6.363], [8.586, 1.788, 16.099], [3.699, 2.698, 7.361], [0.328, 8.73, 10.171], [4.558, 2.121, 11.327], [3.79, 0.089, 5.529], [4.597, 5.338, 13.673], [8.681, 3.822, 6.196], [6.807, 9.943, 8.514], [10.003, 10.075, 9.786], [5.947, 10.362, 11.759], [4.597, 8.189, 5.975], [6.177, 4.528, 7.914], [0.676, 4.201, 8.54], [3.667, 1.8, 9.997], [8.748, 3.639, 7.816], [8.982, 10.395, 5.308], [0.29, 5.99, 12.236], [6.671, 5.765, 10.101], [1.889, 9.407, 6.876], [8.011, 6.479, 7.8], [9.72, 2.24, 9.744], [7.69, 0.742, 8.993], [2.15, 4.2, 9.168], [4.516, 2.015, 8.58], [3.441, 10.383, 12.776], [9.978, 0.842, 7.524], [9.97, 1.032, 5.908], [5.452, 10.163, 7.624], [8.366, 7.775, 5.485], [2.412, 2.819, 9.968], [2.732, 6.909, 7.182], [1.346, 9.075, 11.409], [0.962, 0.732, 5.301], [1.799, 7.44, 15.144], [2.91, 0.376, 10.283], [0.261, 7.753, 15.539], [9.45, 2.54, 5.549], [2.49, 1.681, 7.038], [5.934, 7.64, 11.757], [7.912, 9.303, 5.826], [6.686, 9.017, 11.364], [6.681, 8.955, 9.754], [9.066, 6.73, 6.54], [6.633, 6.184, 11.659], [4.341, 6.862, 6.836], [4.889, 5.607, 5.931], [2.2, -0.076, 11.702], [9.337, 5.275, 5.858], [9.728, 3.735, 9.097], [1.126, 0.952, 12.378], [0.046, 7.358, 6.87], [2.312, 5.337, 10.303], [9.384, 4.841, 10.228], [7.828, 9.237, 7.46], [8.965, 9.311, 22.062], [4.865, 8.622, 15.911], [3.589, 1.135, 15.199], [-0.422, 0.561, 21.783], [6.297, 7.561, 23.153], [5.145, 2.311, 23.592], [3.706, 2.309, 22.073], [2.337, 9.303, 23.535], [8.817, 9.495, 20.051], [-0.107, 5.812, 23.598], [3.231, 5.46, 17.276], [5.146, 5.814, 23.592], [7.89, 0.162, 14.474], [8.894, 2.252, 19.694], [6.297, 4.062, 23.158], [2.336, 5.806, 23.546], [3.628, 9.362, 19.91], [-0.421, 4.059, 21.786], [8.962, 2.311, 22.065], [2.32, 7.623, 19.5], [2.3, 0.56, 21.587], [4.826, 4.059, 21.777], [2.337, 2.302, 23.551], [0.924, 1.93, 15.264], [8.964, 5.811, 22.061], [3.364, 2.433, 19.781], [-0.106, 2.308, 23.602], [1.128, 9.418, 19.538], [6.274, 2.146, 19.563], [3.139, 8.119, 17.758], [5.805, 7.469, 17.814], [4.821, 2.655, 15.538], [9.723, 5.735, 17.982], [8.8, 0.161, 17.9], [-0.489, 8.939, 18.491], [4.827, 7.557, 21.767], [3.708, 5.807, 22.072], [2.303, 7.547, 21.587], [7.584, 2.315, 23.53], [6.978, 7.204, 19.429], [1.545, 3.646, 12.868], [3.35, 5.857, 19.9], [1.045, 7.556, 23.172], [1.044, 4.056, 23.178], [7.553, 4.061, 21.573], [8.525, 7.529, 18.268], [3.41, 7.032, 16.114], [7.553, 0.565, 21.573], [6.294, 0.562, 23.156], [8.54, 5.606, 19.85], [2.404, 0.621, 19.452], [7.584, 9.312, 23.523], [3.961, 4.314, 18.668], [0.994, 1.303, 18.092], [7.374, 0.451, 19.493], [2.301, 4.049, 21.594], [-0.106, 9.309, 23.6], [3.71, 9.308, 22.064], [6.251, 0.408, 17.196], [1.046, 0.557, 23.174], [9.956, 8.216, 14.198], [-0.419, 7.562, 21.778], [7.246, 3.834, 19.585], [5.146, 9.311, 23.586], [7.585, 5.815, 23.525], [0.538, 6.999, 18.819], [7.555, 7.559, 21.571], [0.198, 4.01, 18.007], [8.14, 3.948, 17.652], [4.824, 0.561, 21.771], [9.798, 2.315, 17.844], [4.831, 9.351, 17.904], [7.787, 8.834, 16.053], [2.366, 1.453, 16.456], [9.228, 2.521, 13.386], [8.118, 9.108, 12.12], [3.269, 2.902, 16.969], [6.258, 9.29, 19.445], [1.906, 5.243, 12.094], [4.966, 6.229, 14.988], [5.795, 5.173, 12.6], [6.418, 7.511, 15.825], [7.832, 2.035, 14.314], [-0.363, 6.4, 16.187], [0.612, 2.249, 13.511], [7.045, 7.55, 14.101], [5.902, 5.292, 19.372], [3.29, 6.002, 12.984], [6.9, 3.483, 15.194], [8.291, 8.802, 13.921], [7.292, 5.896, 16.335], [3.36, 0.297, 17.712], [4.865, 0.905, 12.566], [0.184, 8.981, 16.606], [7.799, 0.091, 16.372], [5.826, 1.675, 13.839]]}, "run_times": ["melt and quench of 2 cells with the learned potential PET-MAD, 64 runs (168 atoms): 2,078 to 5,121 s each on 4 vCPUs (AMD EPYC, Intel Xeon).", "r²SCAN relaxation, 128 runs (168 atoms): 101 to 669 s each on 16 vCPUs (AMD EPYC, Intel Xeon).", "HSE06 single point, 4 runs (168 atoms): 376 to 597 s each on 16 vCPUs (AMD EPYC)."]}